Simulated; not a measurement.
{"formula": "Y5Sc", "space_group": "P-62m", "property": "Bader charges", "method": {"name": "r²SCAN, with Bader's analysis of the density", "program": "our DFT code", "known_error": "In our tests on over 100 crystals, our DFT code's and VASP's mean charges of an element differed by 0.01 e in the median, and by about 0.3 e at most, in perchlorates, where our DFT code's match a calculation with all the electrons."}, "notes": ["Sites are numbered by element in the order of the structure's list, and are given only where an element's atoms differ by 0.05 e or more.", "A Bader charge is not an oxidation state: in a salt it's usually smaller, and in an alloy it also counts how the atoms share the space.", "Our own script averages the atoms' charges, and gives any maximum of the density on a bond between two like atoms of a non-metal or metalloid to those atoms.", "Electrons between the atoms, as in an electride, count as an atom's unless the density has a maximum there.", "The remaining notes are on the crystal's structure and ground state.", "r²SCAN can give a metal moments that are too large, or that the real one lacks, and can choose the wrong order."], "values": {"mean_charges_e": {"Y": 0.21, "Sc": -0.54}, "charges_of_unlike_sites_e": {"Y1": 0.29, "Y2": 0.15}, "mean_basin_volumes_Å3": {"Y": 30.9, "Sc": 33.8}, "electrons_outside_the_atoms_per_formula_unit": 0.49}, "structure": {"cell": {"a": 6.211, "c": 5.779}, "sites": [["Y", "2c", "1/3", "2/3", 0], ["Y", "3g", 0.3235, 0, 0.5], ["Sc", "1a", 0, 0, 0]], "relaxed_in": "r²SCAN", "starting_structure": "a calculated one from the Open Quantum Materials Database"}, "ground_state": {"method": "r²SCAN", "program": "our DFT code", "energy_above_hull_meV_per_atom": 20, "magnetic_order": "ferromagnetic"}, "notes_on_the_results": {"notes": ["The density has maxima away from the nuclei, whose 0.49 electrons per formula unit belong to no atom.", "The basins leave out 2% of the cell, where the density is under 0.001 electrons per bohr³ or belongs to no atom."]}, "run_times": {"this_property": ["Our DFT code, r²SCAN single point with Bader charges (6 atoms, 640 k-points, spin-polarised): 1.9 min on 4 vCPUs (AMD EPYC)."]}}